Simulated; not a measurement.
{"formula": "C26H24Br2CoN4O8", "space_group": "P-1", "property": "band gap", "method": {"name": "HSE06, without phonons or spin–orbit coupling", "program": "dft", "known_error": "In our tests on 44 magnetic insulators of 3d metals, HSE06 missed the measured gap, mostly an edge of absorption, by 0.7 eV on average, and was usually too wide."}, "notes": ["The least direct gap is taken within one spin.", "Excitations within a partly filled d shell can absorb light far below this gap.", "Coordinates of k are in the reciprocal axes of the conventional cell.", "The remaining notes are on the crystal's structure and ground state.", "r²SCAN+rVV10 can choose the wrong magnetic order, or give one to a crystal that really has none."], "caution": "The crystal's structure or ground state is in some doubt; see the notes after the results.", "values": {"band_gap_eV": 3.43, "gap_type": "between opposite spins", "valence_top_at": "zone-boundary point k = (0.5, 0.5, 0.5)", "conduction_bottom_at": "Γ", "least_direct_gap_eV": 3.45, "least_direct_gap_at": "zone-boundary point k = (0, 0.5, 0)"}, "structure": {"cell": {"a": 7.638, "b": 9.8, "c": 9.72, "alpha": 76.62, "beta": 83.96, "gamma": 71.33}, "sites": [["N", "2i", 0.0023, 0.783, 0.0852], ["N", "2i", 0.3444, 0.5608, 0.854], ["H", "2i", 0.0174, 0.6101, 0.7498], ["H", "2i", 0.0531, 0.8132, 0.4928], ["H", "2i", 0.1389, 0.2687, 0.6429], ["H", "2i", 0.2526, 0.4648, 0.2847], ["H", "2i", 0.2533, 0.1741, 0.996], ["H", "2i", 0.2559, 0.7217, 0.1747], ["H", "2i", 0.2355, 0.8949, 0.8333], ["H", "2i", 0.2486, 0.6434, 0.7928], ["H", "2i", 0.3673, 0.8448, 0.9623], ["H", "2i", 0.4086, 0.0593, 0.2227], ["H", "2i", 0.441, 0.5909, 0.8949], ["H", "2i", 0.4015, 0.8536, 0.6445], ["Co", "1a", 0, 0, 0], ["C", "2i", 0.0138, 0.4994, 0.7969], ["C", "2i", 0.0427, 0.0869, 0.2655], ["C", "2i", 0.0899, 0.1774, 0.4748], ["C", "2i", 0.138, 0.5418, 0.223], ["C", "2i", 0.1411, 0.6837, 0.1621], ["C", "2i", 0.1435, 0.257, 0.9339], ["C", "2i", 0.1578, 0.3971, 0.8774], ["C", "2i", 0.1647, 0.1202, 0.355], ["C", "2i", 0.1958, 0.2244, 0.5502], ["C", "2i", 0.3239, 0.4296, 0.9123], ["C", "2i", 0.3488, 0.1069, 0.3134], ["C", "2i", 0.3761, 0.2159, 0.5025], ["C", "2i", 0.4555, 0.156, 0.3863], ["O", "2i", 0.1164, 0.0008, 0.1823], ["O", "2i", 0.1288, 0.8476, 0.7249], ["O", "2i", 0.2719, 0.9285, 0.9126], ["O", "2i", 0.4368, 0.3354, 0.9965], ["Br", "2i", 0.4817, 0.7095, 0.4021]], "relaxed_in": "r²SCAN+rVV10", "starting_structure": "a measured one from the Crystallography Open Database"}, "ground_state": {"method": "r²SCAN+rVV10", "program": "dft", "energy_above_hull_meV_per_atom": 213, "band_gap_eV": 1.73, "magnetic_order": "ferromagnetic", "kind_of_order_is_decided_in_this_method": false}, "notes_on_the_results": {"notes": ["The valence top is in the majority spin, and the conduction bottom in the other.", "The remaining notes are on the crystal's structure and ground state.", "Its volume ends 6% smaller than in the measured structure from which it began. The calculation leaves out thermal and zero-point expansion.", "The magnetic order is undecided, since the lowest states are too close to rank with confidence. The spins lie 7.6 Å or more apart and hardly couple, so they would be paramagnetic at all but the lowest temperatures.", "With one of its ions in another spin state, the crystal lies about as low, and the real one may be in that state."]}, "run_times": {"this_property": ["HSE06 single point with band energies (65 atoms, 12 k-points, bands at 6 k-points, spin-polarised): 67 s on 32 vCPUs (AMD EPYC)."]}}